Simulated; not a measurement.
{"formula": "Na2ScTiS4", "space_group": "P2/m", "property": "refractive index and optical absorption", "method": {"name": "r²SCAN by independent particles, moved to HSE06's gap, without excitons, local fields, phonons or spin–orbit coupling", "program": "dft", "known_error": "We have no test on magnets, and in our tests on 54 other crystals with direct gaps over 1.2 eV, it missed the refractive index measured below the gap by 3% on average."}, "notes": ["HSE06 can hold up moments and open a false gap in a compound that is really a metal, as many with one d electron or a mixed valence are.", "The onsets share the error of HSE06's gap. In our tests on 44 magnetic insulators of 3d metals, HSE06 missed the measured gap, mostly an edge of absorption, by 0.7 eV on average, and was usually too wide.", "The remaining notes are on the crystal's structure and ground state.", "r²SCAN can choose the wrong magnetic order, or give one to a crystal that really has none."], "caution": "The crystal's structure or ground state is in some doubt; see the notes after the results.", "structure": {"cell": {"a": 6.4, "b": 3.691, "c": 6.896, "beta": 107.91}, "sites": [["Na", "1a", 0, 0, 0], ["Na", "1e", 0.5, 0.5, 0], ["Sc", "1f", 0, 0.5, 0.5], ["Ti", "1g", 0.5, 0, 0.5], ["S", "2m", 0.2454, 0, 0.7163], ["S", "2n", 0.268, 0.5, 0.2876]], "relaxed_in": "r²SCAN", "starting_structure": "a calculated one from the Alexandria database"}, "values": {"refractive_index_at_long_wavelengths": 2.45, "electronic_permittivity": 6.01, "refractive_index_at_589_nm": 3.08, "refractive_index_at_589_nm_by_polarisation": {"nearly perpendicular to the ab plane": 2.11, "at 4° from a": 2.76, "along b": 4.34}, "birefringence_at_long_wavelengths": 0.372, "birefringence_at_589_nm": 2.23, "abbe_number": null, "onset_of_direct_absorption_at_1_per_μm_eV": 1.97, "onset_above_band_gap_eV": 0.24, "onset_of_direct_absorption_at_10_per_μm_eV": 2.09, "direct_absorption_at_589_nm_per_μm": 11, "efficiency_of_an_ideal_solar_cell_0.5_μm_thick_by_direct_absorption_percent": 19.4}, "ground_state": {"method": "r²SCAN", "program": "dft", "energy_above_hull_meV_per_atom": 17, "magnetic_order": "antiferromagnetic"}, "notes_on_the_results": {"notes": ["Every transition is moved up by 1.52 eV, which makes the least direct gap 1.97 eV, as in HSE06. The band gap in HSE06 is 1.73 eV, and without phonons nothing is absorbed between the two.", "The transition across r²SCAN's least direct gap is weak: its Kane energy 2|p|²/m is 0.04 eV, as a mean over polarisations. No transition at that point up to 3.0 eV higher has a mean Kane energy of 1 eV.", "Up to 9 eV, the mean ε₂, smoothed by 0.1 eV, has peaks of 5.0 at 2.2 eV and 7.5 at 7.0 eV.", "Light of 589 nm lies above the direct gap, so the index there is the real part of a complex one, which we haven't tested and which can change fast with the wavelength. The mean index doesn't rise from 656 nm to 486, where it is 2.89 and 2.31, so it has no Abbe number.", "The mean indices, the absorption, its onsets and the efficiency are from n and k averaged over the three principal polarisations, whose permittivities are the eigenvalues of the complex tensor. The electronic permittivity is the mean of those eigenvalues in the static limit, and so needn't be the mean index squared. At 589 nm the three polarisations have indices of 2.14, 2.75 and 4.34, and coefficients 4πk/λ of 5.1, 7.5 and 20 per μm. The principal polarisations aren't all linear here, so their indices differ from those of linear ones, which give the birefringence. Where the polarisations differ much, a real film or powder can be far from their mean, depending on its grains' size and orientation.", "Sunlight (AM1.5G) offers 21.5 mA/cm² above the band gap of 1.73 eV, of which a film 500 nm thick on a mirror, with no reflection at its front, absorbs 14.8 by direct transitions. With only the radiative loss of a perfect absorber with that gap, a film's efficiency would be 19.4%. That is as uncertain as the absorption near the edge.", "The shift exceeds the gap that it corrects, so the strength of the absorption near the edge is uncertain. Where that absorption is strong, the index is uncertain too, even at long wavelengths. A first run for the transitions at the least direct gap, which isn't listed, settled in another electronic state. It was repeated from the ground state's saved density, and its time includes finding that density again. That density is from an SCF without the optical output, with a smearing of 0.05 eV, starting moments of up to 0.80 μB (the ground state's reach 0.77) and the default solver. The listed iterations are the optical run's alone. In a magnet one shift for all transitions is crude, and those within an ion's own shell, which colour many such crystals, are missing.", "The remaining notes are on the crystal's structure and ground state.", "Calculated moments can open a gap as narrow as this crystal's in one that is really a metal, as r²SCAN's do in TaSe₂, though a real gap may also be wider."]}, "run_times": {"this_property": ["HSE06 single point with band energies (16 atoms, 30 k-points, bands at 8 k-points, spin-polarised): 2.2 min on 16 vCPUs (Intel Xeon).", "r²SCAN single point with independent-particle optics (16 atoms, 120 k-points, 60-point k-mesh for the optics, 146 bands, k·p interpolation between the k-points, spin-polarised): 62 s on 16 vCPUs (Intel Xeon).", "r²SCAN single point with independent-particle optics (16 atoms, 120 k-points, 1 k-point for the optics, 40 empty bands, spin-polarised): 4.3 min on 16 vCPUs (Intel Xeon).", "Together these used 2.0 vCPU-hours."]}}